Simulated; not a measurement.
{"formula": "PuIrH3", "space_group": "P-1", "property": "relaxed structure and formation energy", "method": {"name": "r²SCAN", "program": "dft", "known_error": "On compounds of Pa to Cm in our tests, with or without rVV10, it missed over 50 measured formation enthalpies by 0.07 to 0.08 eV per atom and 147 volumes by 2.2% on average."}, "notes": ["A learned potential took the relaxation's first steps, and DFT finished it. No distortion of lower symmetry was looked for, except any that an order of spins or orbitals brings, so the crystal may be unstable against one.", "The values with spin–orbit coupling rest on a further run, with no atom moved and the spins started along c. All the others leave it out. With Pa to Cm we haven't tested the coupling's effect on the formation energy against measurement, and it can differ much between functionals and between programs.", "The hull is built from a list of measured and predicted phases of these elements, in the same method. Most of those were relaxed by a learned potential and then loosely by DFT, which in a few left the potential's cell as it was.", "In our tests the cohesive energies of 22 transition metals missed by 0.4 eV per atom on average, and a compound carries its elements' errors in proportion.", "In our tests the cohesive energies of Th to Cm missed by up to 1 eV per atom.", "The density takes Pu's mass number as 244.", "The formation energy leaves out zero-point energy, which matters with so much hydrogen.", "A label such as Pu1 counts that element's sites, in the structure's order.", "A partly filled 5f shell has several states in r²SCAN, and a calculation can end in one that is up to 0.1 eV per atom above the lowest, with another gap and another ranking of the magnetic orders. An order of the 5f electrons can distort a crystal far more here than it really does: in our tests it strained a cubic one by 3.5%.", "The moments on plutonium are the spins alone, without the orbital moment, which opposes the spin and is usually as large or larger. The real moments on plutonium, and their order, may be quite different, or they may vanish. With five 5f electrons plutonium's real moment is about 1 μB at most, and with six it is zero, so a larger spin here doesn't mean a larger real moment.", "Plutonium has no stable isotope, so this crystal is radioactive.", "r²SCAN can choose the wrong magnetic order, or give one to a crystal that really has none."], "caution": "Some of these results are doubtful; see the notes after them.", "values": {"formation_energy_eV_per_atom": -0.555, "energy_above_hull_meV_per_atom": 0, "cohesive_energy_eV_per_atom": 4.03, "band_gap_eV": 0.07, "gap_is_direct": false, "least_direct_gap_eV": 0.19, "density_g_per_cm3": 13.45, "volume_Å3_per_atom": 10.85, "magnetic_order": "ferromagnetic", "kind_of_order_is_decided_in_this_method": false, "net_moment_μB_per_formula_unit": 5.0, "formation_energy_with_spin_orbit_eV_per_atom": -0.546, "band_gap_with_spin_orbit_eV": 0.0, "dimensions_of_bonding": 3, "is_polar": false, "nearest_neighbours_Å": {"Ir–H": 1.67, "Pu–H": 2.37}, "neighbours": {"Pu1 and Pu2": "9 H at 2.37 to 2.48 Å and 7 Ir at 3.09 to 3.33 Å", "Ir1": "4 H (2 at 1.68 and 2 at 1.70 Å), 2 Ir at 2.94 and 2.96 Å and 7 Pu at 3.12 to 3.33 Å", "Ir2": "4 H (2 at 1.67 to 1.68 and 2 at 2.44 to 2.46 Å), 2 Ir at 2.92 and 2.94 Å and 7 Pu at 3.09 to 3.33 Å", "H1, H2, H3 and H4": "1 Ir at 1.67 to 1.68 Å and 3 Pu at 2.41 to 2.48 Å", "H5 and H6": "2 Ir (1 at 1.70 and 1 at 2.44 to 2.46 Å) and 3 Pu at 2.37 to 2.42 Å"}, "shortest_distances_of_other_pairs_Å": {"Pu–Pu": 3.71}, "lowest_mixture_of_other_formulas": [{"formula": "PuIrH6", "space_group": "R-3m", "share_of_atoms": 0.533, "formation_energy_eV_per_atom": -0.465, "structure_is_from": "Alexandria"}, {"formula": "PuH3", "space_group": "P6_3/mmc", "share_of_atoms": 0.267, "formation_energy_eV_per_atom": -0.592, "structure_is_from": "the Materials Project"}, {"formula": "PuIr2", "space_group": "Fd-3m", "share_of_atoms": 0.2, "formation_energy_eV_per_atom": -0.699}], "energy_above_that_mixture_meV_per_atom": -10}, "structure": {"cell": {"a": 6.086, "b": 6.167, "c": 6.181, "alpha": 95.71, "beta": 103.17, "gamma": 103.34}, "sites": [["Pu", "2i", 0.2414, 0.0582, 0.3105], ["Pu", "2i", 0.2459, 0.5676, 0.8142], ["Ir", "2i", 0.3366, 0.583, 0.3335], ["Ir", "2i", 0.341, 0.0849, 0.836], ["H", "2i", 0.1295, 0.3988, 0.4111], ["H", "2i", 0.1298, 0.6614, 0.1527], ["H", "2i", 0.1335, 0.9056, 0.9145], ["H", "2i", 0.1344, 0.1614, 0.653], ["H", "2i", 0.3378, 0.3787, 0.1284], ["H", "2i", 0.3403, 0.7885, 0.5389]], "relaxed_in": "r²SCAN", "before_relaxation": {"source": "a calculated one from the Alexandria database", "left_out_as_compressed": true, "compared_with": "the relaxed cell, which is over 3% larger"}}, "notes_on_the_results": {"notes": ["The crystal's relaxation began in space group Cmcm with 10 atoms in the primitive cell, and didn't keep that symmetry.", "Through its 9 H, each Pu shares edges with 8 Pu and 5 Ir, and corners with 2 Pu and 2 Ir. Through its 4 H, each Ir shares edges with 5 Pu, and corners with 2 Pu and 2 Ir (Ir–H–Ir 179 to 180°).", "The formation energy is relative to distorted δ-Pu (not its usual form, antiferromagnetic in r²SCAN, unlike the real metal), fcc Ir and H₂ molecules.", "Another structure of this formula, one from Alexandria in space group Cmcm, lies 19 meV per atom above the crystal.", "The magnetic order is undecided, since the lowest states are too close to rank with confidence.", "The gap depends on the order: in r²SCAN and on the same k-points, another state, with opposed spins and no net moment, has a gap that is 0.11 eV wider.", "The band gap is indirect, from the zone-boundary point k = (0.5, 0, 0) to a point near k = (0.08, 0.19, 0.4). Both edges of the gap belong to the majority spin. The least direct gap within one spin lies at a point near k = (0.06, 0.22, 0.4). r²SCAN puts the filled 5f levels of plutonium too high and the empty ones too low, so the real gap may be much wider than r²SCAN's. Here k is in the reciprocal axes of the conventional cell.", "With spin–orbit coupling it has no gap, as the valence and conduction bands, of both spins together, overlap by at least 0.04 eV."]}, "run_times": {"relaxation_and_ground_state": ["The learned potential PET-OMat, first guess at the structure, which DFT may not use (10 atoms): 9 s on 4 vCPUs (AMD EPYC).", "r²SCAN single point, 10 runs (10 atoms, spin-polarised): from 30 s (100 k-points) to 82 s (384 k-points, light settings) on 4 vCPUs (Intel Xeon), summing to 8.4 min.", "r²SCAN single point, 20 runs (spin-polarised): from 11 s (20 atoms, 160 k-points, light settings) to 12 min (20 atoms, 180 k-points) on 16 vCPUs, summing to 45 min.", "r²SCAN relaxation, 6 runs (spin-polarised): from 82 s (10 atoms, 864 k-points, 8 steps) to 29 min (20 atoms, 192 k-points, 23 steps) on 16 vCPUs (Intel Xeon), summing to 51 min.", "r²SCAN relaxation (20 atoms, 96 k-points, spin-polarised, 7 steps): 13 min on 32 vCPUs (Intel Xeon).", "r²SCAN relaxation, with its SCF unconverged (20 atoms, 96 k-points, spin-polarised): 1.9 min on 16 vCPUs (Intel Xeon).", "r²SCAN single point with band energies, 4 runs (20 atoms, spin-polarised): from 4.0 min (60 k-points, bands at 21 k-points) to 14 min (180 k-points, bands at 52 k-points) on 16 vCPUs (Intel Xeon), summing to 41 min.", "r²SCAN+SOC single point with band energies (20 atoms, 60 k-points, bands at 21 k-points): 31 min on 16 vCPUs (Intel Xeon).", "Together these used 53 vCPU-hours."]}}